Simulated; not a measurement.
{"title": "Dissociative adsorption, on bare Ta(110): TiCl₄ dissociates at its bond to Cl", "sort": "dissociative adsorption", "process": "Steps of this sort occur in chemical vapour and atomic layer deposition. These molecules and this surface are one of many combinations that were calculated for comparison, and need not be a working process.", "equation": "TiCl₄ → TiCl₃* + Cl*", "notation": "A star marks what is bound to the surface.", "surface": "bare Ta(110)", "molecules": ["TiCl₄, titanium tetrachloride"], "series": [{"series": "on several surfaces: TiCl₄ dissociates at its bond to Cl", "what_changes": "the surface", "here": "bare Ta(110)"}, {"series": "on bare Ta(110): MCl₄ dissociates at its bond to Cl", "what_changes": "the central atom M", "here": "Ti"}, {"series": "on bare Ta(110): TiL₄ dissociates at its bond to L", "what_changes": "the ligand L", "here": "Cl"}, {"series": "on bare Ta(110): TiCl₄ loses one Cl after another, the first as it arrives from the gas", "what_changes": "the number of ligands already lost", "here": 0}], "method": {"slab": "The slab was cut from the bulk crystal, with 4 atomic layers. The lowest 2 are held at the bulk's places. The cell has r²SCAN+rVV10's own lattice constants. For this record DFT relaxed all but the 32 held atoms of the slab's 64 (Ta₆₄), in a periodic cell of 11.41 by 11.41 Å at 109° (1.23 nm²) that is 27.5 Å high.", "dft": "Plane-wave PAW DFT in our DFT code, with a cutoff of 510 eV (around which the plane waves fade out), a 3×3 mesh of k-points shifted from Γ by 0.5 and 0.5 of a step, Gaussian smearing of 0.2 eV and a dipole correction. Each gas is one molecule in a box, at the same cutoff. Structures were converged on r²SCAN+rVV10's own forces, to 0.03 eV/Å unless a doubt says otherwise, by our optimiser, in which a learned potential only chooses the next point. Each energy is then a single point with a search for lower electronic states, magnetic ones included. The values in rev-vdW-DF2 and RPBE are such single points on r²SCAN+rVV10's structures, and not those methods' own minima or saddles. RPBE has no dispersion term, so can put a state that dispersion binds, as it does a large adsorbed molecule, far too high.", "search": "Paths were searched with the potential PET-MAD (PET-MAD-S 1.6, learned from r²SCAN without spin), with D3(BJ) added. From 8 choices of reacting atoms it relaxed 224 poses with the bonds half made, tried to climb from 34 of them to saddles, and drove the bonds from 20 other starts, and found 20 paths, repeats included. The choices were of these sorts: over one Ta atom; with the molecule's Ti brought to a Ta atom bonded to ten Ta, and its Cl to a Ta atom bonded to ten Ta; with only the ligand brought to a Ta atom bonded to ten Ta. A second learned potential made 158 further searches for saddles and relaxed 200 poses of the adsorbed gas. 9 of the lowest paths were then tried in DFT. The record gives one that runs downhill from the gas if there is one, and otherwise the lowest, preferring those without side reactions. Each saddle has a negative curvature in DFT, and was followed down on both sides. A lower path, or another reaction altogether, may exist. Any barrier between the gas and the path's start wasn't searched for in DFT.", "zero_point_terms": "They are harmonic, from the vibrations of 6 atoms at and around the reacting bonds, with all the others held. Each is for r²SCAN+rVV10's own states, and needn't suit a method whose value is between others.", "warnings": "The optimiser's points go through the program's interface for dynamics, which can warn of a trajectory's energy whenever the search jumps to an unrelated structure. A real change of electronic state at a given structure shows against its single point, and is then listed as a doubt."}, "known_errors": ["This sort of step missed our check against measurements. Against 10 barriers from the gas to the dissociation of H₂, CH₄ and NH₃ on elemental metals, derived from experiments, r²SCAN+rVV10 was off by 0.34 eV on average (55% of their mean size), and too low in 9. Of 24 differences over 0.3 eV between those cases, r²SCAN+rVV10 had the right sign in 24, and was off by 0.26 eV (35%) on average. Most of the references are for a rigid face, where ours relaxes. That of H₂ on Ru is on the way in from the gas, where ours is a later saddle. No precursor was checked.", "In 97 random steps of this kind, searched with one potential, a second search with twice the tries found a path more than 0.1 eV lower, or one with no barrier, in 16, where barriers averaged 0.9 eV. Three slower ones hadn't ended, and neither search can find a mechanism that wasn't among its routes.", "On our structures, mostly of non-metals, VASP's single points repeated 133 of r²SCAN+rVV10's barriers to 0.008 eV on average (1% of their mean size), and 159 reaction energies to 0.012 eV (1%). A finer k-mesh moved such values by under 0.01 eV on average (under 1%), and by 0.17 eV at most.", "Energies are electronic ones, extrapolated to no smearing, with no zero-point, thermal or entropy terms and no spin–orbit coupling. They hold for this slab and coverage, and the slab's size wasn't varied for this case."], "doubts": ["Some of these results are doubtful; see the notes after them."], "reacting_bonds": {"site_and_mechanism": "with only the ligand brought to a Ta atom bonded to ten Ta", "bonds_to_break": ["Ti65–Cl67"], "pairs_that_the_search_drew_together": ["Cl67–Ta50"]}, "outcome": "One saddle was found on the path.", "values": [{"quantity": "barrier", "definition": "The energy of the saddle less that of the path's start.", "eV": {"r²SCAN+rVV10": 0.08, "rev-vdW-DF2": 0.1, "RPBE": 0.05}, "agreement": "The slab's 2 methods with dispersion span 0.02 eV.", "zero_point_term_to_add_eV": {"r²SCAN+rVV10": -0.01}}, {"quantity": "saddle's energy from the gas", "definition": "The energy of the saddle less that of the reactants apart. It's negative where the saddle lies below the gas's level.", "eV": {"r²SCAN+rVV10": -4.33, "rev-vdW-DF2": -3.44, "RPBE": -1.81}, "agreement": "The slab's 2 methods with dispersion agree on the sign, and span 0.89 eV, or 21% of r²SCAN+rVV10's value. RPBE, without dispersion, has the same sign as r²SCAN+rVV10.", "zero_point_term_to_add_eV": {"r²SCAN+rVV10": 0.0}}, {"quantity": "reverse barrier", "definition": "The energy of the saddle less that of the path's end.", "eV": {"r²SCAN+rVV10": 0.17, "rev-vdW-DF2": 0.21, "RPBE": 0.22}, "agreement": "The slab's 2 methods with dispersion span 0.04 eV, or 24% of r²SCAN+rVV10's value.", "zero_point_term_to_add_eV": {"r²SCAN+rVV10": -0.01}}, {"quantity": "adsorption energy", "definition": "The energy of the path's start less that of the reactants apart. It's negative where the gas binds, before it reacts. Only places near the reacting sites were searched.", "eV": {"r²SCAN+rVV10": -4.4, "rev-vdW-DF2": -3.54, "RPBE": -1.86}, "agreement": "The slab's 2 methods with dispersion agree on the sign, and span 0.86 eV, or 20% of r²SCAN+rVV10's value. RPBE, without dispersion, has the same sign as r²SCAN+rVV10.", "zero_point_term_to_add_eV": {"r²SCAN+rVV10": 0.0}}, {"quantity": "reaction energy", "definition": "The energy of the path's end less that of the reactants apart. It's negative where the step releases energy. The product is the minimum in which this path ends, and may not be the lowest.", "eV": {"r²SCAN+rVV10": -4.49, "rev-vdW-DF2": -3.65, "RPBE": -2.03}, "agreement": "The slab's 2 methods with dispersion agree on the sign, and span 0.84 eV, or 19% of r²SCAN+rVV10's value. RPBE, without dispersion, has the same sign as r²SCAN+rVV10.", "zero_point_term_to_add_eV": {"r²SCAN+rVV10": 0.0}}, {"quantity": "reaction energy to the lowest product found", "definition": "The same equation's energy, to the lowest product of a separate search over sites and conformers, which a learned potential proposed and DFT relaxed. No path to that product was calculated. This case's series take this value. Its route or site, before it relaxed: with only the ligand brought to a Ta atom bonded to ten Ta. In it Ti65 is bonded to Cl68, Cl69, Cl66, Ta55, Ta60, Ta56 and Ta59; Cl67 is bonded to Ta51, Ta62 and Ta50.", "eV": {"r²SCAN+rVV10": -4.77, "rev-vdW-DF2": -3.87, "RPBE": -2.29}, "agreement": "The slab's 2 methods with dispersion agree on the sign, and span 0.90 eV, or 19% of r²SCAN+rVV10's value. RPBE, without dispersion, has the same sign as r²SCAN+rVV10."}], "rate_constants": {"about": "log₁₀ of rates in s⁻¹ over one saddle at one site, by harmonic transition-state theory. Each takes its method's energies, and r²SCAN+rVV10's quantum vibrations of the atoms that the zero-point terms cover, with those under 50 cm⁻¹ raised to that. The spread is that of the methods with dispersion. It isn't the whole error, since tunnelling, other paths, anharmonic motion and the other atoms' entropy are left out. None is given where a barrier is too low for the theory, or from a molecule that the method binds by under 3kT. They haven't been checked against measurements, and aren't rates of growth or etching.", "tables": [{"of": "From the path's start over the saddle. The molecule can desorb instead, so this doesn't rank gases by how readily they react.", "rates": [{"celsius": 100, "log10_per_second": {"r²SCAN+rVV10": 11.6, "rev-vdW-DF2": 11.3, "RPBE": 11.9}, "spread_in_decades": 0.3}, {"celsius": 200, "log10_per_second": {"r²SCAN+rVV10": 11.8, "rev-vdW-DF2": 11.6, "RPBE": 12.1}, "spread_in_decades": 0.2}, {"celsius": 300, "log10_per_second": {"r²SCAN+rVV10": 12.0, "rev-vdW-DF2": 11.8, "RPBE": 12.2}, "spread_in_decades": 0.2}, {"celsius": 400, "log10_per_second": {"r²SCAN+rVV10": 12.1, "rev-vdW-DF2": 11.9, "RPBE": 12.2}, "spread_in_decades": 0.2}]}, {"of": "Backwards from the path's end over the saddle.", "rates": [{"celsius": 100, "log10_per_second": {"r²SCAN+rVV10": 10.3, "rev-vdW-DF2": 9.7, "RPBE": 9.7}, "spread_in_decades": 0.6}, {"celsius": 200, "log10_per_second": {"r²SCAN+rVV10": 10.8, "rev-vdW-DF2": 10.3, "RPBE": 10.3}, "spread_in_decades": 0.5}, {"celsius": 300, "log10_per_second": {"r²SCAN+rVV10": 11.1, "rev-vdW-DF2": 10.7, "RPBE": 10.7}, "spread_in_decades": 0.4}, {"celsius": 400, "log10_per_second": {"r²SCAN+rVV10": 11.3, "rev-vdW-DF2": 11.0, "RPBE": 10.9}, "spread_in_decades": 0.3}]}]}, "notes": ["In the potential, 5 of the 20 paths that were found reached the product with no saddle."], "states": {"about": "All of these are r²SCAN+rVV10's, unless a key names another method. An atom's number is its place in the cell, and a bonded neighbour is any atom within about 1.3 times the sum of the covalent radii, which at a saddle can be a mere contact. Energies count from the surface before the step, with any arriving gas far away. An imaginary wavenumber is from DFT's curvature along a direction that the optimiser's model gave, so its size is a lower limit. Atoms' moments are Hirshfeld's. Where a molecule has no bound empty level, its LUMO is a state of its box. A d band's centre is taken from 10 eV below the Fermi level to 5 eV above. The dipole is the whole cell's, and is positive where its positive end is on top.", "in_order": [{"state": "the surface before the step", "is": "a minimum", "bonded_neighbours_Å": {"Ta50": "10 Ta at 2.78 to 3.30"}, "bader_charges_e": {"Ta50": -0.13}, "work_function_eV": 4.98, "d_band_centres_from_the_fermi_level_eV": {"Ta50": 0.65}, "dipole_e_Å": 0.04}, {"state": "the arriving gas", "is": "a molecule of TiCl₄", "lengths_Å": {"Ti65–Cl67": 2.17}, "bonded_neighbours_Å": {"Ti65": "Cl69 2.17, Cl67 2.17, Cl68 2.17, Cl66 2.17", "Cl67": "Ti65 2.17"}, "bader_charges_e": {"Ti65": 2.03, "Cl67": -0.51}, "homo_lumo_gap_eV": {"r²SCAN+rVV10": 4.07}}, {"state": "the path's start", "is": "a minimum", "energy_eV": -4.4, "lengths_Å": {"Ti65–Cl67": 2.56, "Cl67–Ta50": 2.6}, "bonded_neighbours_Å": {"Ta50": "Cl67 2.60, Cl68 2.63, 10 Ta at 2.82 to 3.39, Ti65 3.37", "Ti65": "Cl69 2.24, Cl67 2.56, Cl66 2.56, Cl68 2.56, Ta49 2.75, Ta54 2.89, Ta53 3.10, Ta50 3.37", "Cl67": "Ti65 2.56, Ta61 2.60, Ta50 2.60, Ta49 2.71"}, "bader_charges_e": {"Ta50": 0.22, "Ti65": 1.32, "Cl67": -0.76, "sum over the atoms from the gas": -1.6}, "moments_muB": {"cell": 1.04, "Ta50": -0.01, "Ti65": 0.99, "Cl67": 0.03}, "work_function_eV": 4.95, "dipole_e_Å": 0.06, "other_bonds_since_the_reactants": "Ta49–Ti65, Ta49–Cl67, Ta50–Ti65, Ta50–Cl68, Ta53–Ti65, Ta53–Cl66, Ta54–Ti65, Ta54–Cl66 and 4 more formed"}, {"state": "the saddle", "is": "a saddle", "energy_eV": -4.33, "lengths_Å": {"Ti65–Cl67": 2.96, "Cl67–Ta50": 2.55}, "imaginary_wavenumber_per_cm": 84, "bonded_neighbours_Å": {"Ta50": "Cl67 2.55, Cl68 2.63, 10 Ta at 2.80 to 3.46, Ti65 3.28", "Ti65": "Cl69 2.24, Cl68 2.53, Cl66 2.54, Cl67 2.96, Ta49 2.74, Ta54 2.86, Ta53 3.13, Ta50 3.28", "Cl67": "Ta61 2.52, Ta50 2.55, Ta62 2.96, Ta49 3.08, Ti65 2.96"}, "bader_charges_e": {"Ta50": 0.23, "Ti65": 1.29, "Cl67": -0.73, "sum over the atoms from the gas": -1.61}, "moments_muB": {"cell": 1.09, "Ta50": 0.0, "Ti65": 1.05, "Cl67": 0.02}, "work_function_eV": 4.96, "dipole_e_Å": 0.05, "other_bonds_since_the_reactants": "Ta49–Ti65, Ta49–Cl67, Ta50–Cl68, Ta53–Ti65, Ta53–Cl66, Ta54–Ti65, Ta54–Cl66, Ta54–Cl68 and 4 more formed"}, {"state": "the path's end", "is": "a minimum", "energy_eV": -4.49, "lengths_Å": {"Ti65–Cl67": 3.61, "Cl67–Ta50": 2.64}, "bonded_neighbours_Å": {"Ta50": "Cl68 2.59, Cl67 2.64, 10 Ta at 2.84 to 3.35, Ti65 3.19", "Ti65": "Cl69 2.23, Cl66 2.53, Cl68 2.57, Ta49 2.69, Ta54 2.89, Ta53 3.12, Ta50 3.19", "Cl67": "Ta62 2.52, Ta61 2.55, Ta50 2.64"}, "bader_charges_e": {"Ta50": 0.28, "Ti65": 1.25, "Cl67": -0.72, "sum over the atoms from the gas": -1.66}, "moments_muB": {"cell": 1.05, "Ta50": 0.0, "Ti65": 1.02, "Cl67": 0.01}, "work_function_eV": 4.91, "dipole_e_Å": 0.08, "other_bonds_since_the_reactants": "Ta49–Ti65, Ta50–Ti65, Ta50–Cl68, Ta53–Ti65, Ta53–Cl66, Ta54–Ti65, Ta54–Cl66, Ta54–Cl68 and 4 more formed"}]}, "structures": {"about": "Positions in Å of the reacting groups and the atoms that hold them, with the vacuum along +z. The slab is periodic in its plane, so two bonded atoms may be printed a cell apart. The minima and saddles are r²SCAN+rVV10's.", "the path's start": "Ta49 3.82 5.30 12.89; Ta50 2.81 8.12 12.97; Ta53 6.62 5.30 12.93; Ta54 5.75 8.08 12.91; Ta55 4.76 10.79 12.93; Ta58 8.60 8.13 12.91; Ta61 0.90 5.32 12.91; Ta62 -0.05 8.10 12.89; Ti65 4.82 6.51 15.14; Cl66 7.32 6.95 14.81; Cl67 2.28 6.39 14.83; Cl68 4.34 9.02 14.92; Cl69 5.01 5.46 17.11", "the saddle": "Ta49 3.79 5.33 12.88; Ta50 2.86 8.14 12.96; Ta53 6.61 5.31 12.94; Ta54 5.73 8.10 12.91; Ta55 4.77 10.80 12.93; Ta58 8.61 8.12 12.92; Ta61 0.88 5.29 12.92; Ta62 -0.03 8.08 12.93; Ti65 4.75 6.57 15.12; Cl66 7.24 6.96 14.83; Cl67 1.81 6.70 14.79; Cl68 4.33 9.06 14.93; Cl69 4.53 5.57 17.11", "the path's end": "Ta49 3.80 5.32 12.82; Ta50 2.85 8.02 13.02; Ta53 6.65 5.28 12.93; Ta54 5.72 8.08 12.90; Ta55 4.76 10.77 12.94; Ta58 8.57 8.12 12.92; Ta61 0.91 5.34 12.98; Ta62 -0.08 8.15 12.92; Ti65 4.72 6.47 15.08; Cl66 7.19 6.95 14.83; Cl67 1.17 7.09 14.82; Cl68 4.30 9.00 14.92; Cl69 3.85 5.61 16.95"}, "notes_on_the_results": {"doubts": ["One of the potential's lowest adsorbed complexes reacted as DFT relaxed it, by this step or another, so there may be a way with no barrier, or a deeper well before the saddle."]}, "run_times": ["search for the step's paths with the learned potential PET-MAD and D3(BJ) (69 atoms): 2,162 s on 16 vCPUs (AMD EPYC).", "first guesses at the step's saddles with the learned potential PET-MAD and D3(BJ) (69 atoms): 208 s on 16 vCPUs (AMD EPYC).", "searches for saddles and their ends with a learned potential, and not DFT, 3 runs (69 atoms): 20 to 97 s each on one shared H100.", "turning groups about their bonds, with no energies: 3 s on 4 vCPUs (AMD EPYC).", "relaxations with a learned potential, and not DFT, 2 runs (69 atoms): 29 to 31 s each on one shared H100.", "checks of the proposed structures with the learned potential PET-MAD and D3(BJ), 2 runs (69 atoms): 19 to 52 s each on 8 vCPUs (Intel Xeon).", "r²SCAN+rVV10 relaxation in our DFT code, with the learned potential PET-MAD choosing the steps, 9 runs (64 to 69 atoms): 255 to 1,542 s each on 16 vCPUs (AMD EPYC, Intel Xeon).", "r²SCAN+rVV10 single point in our DFT code, with a search for lower electronic states, 12 runs (64 to 69 atoms): 1,768 to 8,448 s each on 16 vCPUs (AMD EPYC, Intel Xeon).", "r²SCAN+rVV10 relaxation of a molecule in our DFT code, with the learned potential PET-MAD choosing the steps (5 atoms): 15 s on 8 vCPUs (AMD EPYC).", "r²SCAN+rVV10 single point of a molecule in our DFT code, with a search for lower electronic states (5 atoms): 28 s on 8 vCPUs (AMD EPYC).", "r²SCAN+rVV10 search for saddles and their ends in our DFT code, with the learned potential PET-MAD choosing the steps (69 atoms): 15,706 s on 16 vCPUs (AMD EPYC).", "r²SCAN+rVV10 search for saddles and their ends in our DFT code, with the learned potential PET-MAD choosing the steps (69 atoms): 56,804 s on 32 vCPUs (Intel Xeon).", "r²SCAN+rVV10 single point in our DFT code, with a search for lower electronic states, 6 runs (69 atoms): 625 to 2,241 s each on 32 vCPUs (AMD EPYC, AMD EPYC 9755, Intel Xeon).", "r²SCAN+rVV10 relaxation in our DFT code, with the learned potential PET-MAD choosing the steps, 3 runs (69 atoms): 792 to 2,593 s each on 32 vCPUs (AMD EPYC, Intel Xeon).", "search for the lowest product with the learned potential PET-MAD and D3(BJ) (69 atoms): 135 s on 16 vCPUs (Intel Xeon).", "rev-vdW-DF2 single point in our DFT code, with a search for lower electronic states (69 atoms): 627 s on 32 vCPUs (AMD EPYC 9755).", "RPBE single point in our DFT code, with a search for lower electronic states (69 atoms): 563 s on 32 vCPUs (AMD EPYC 9755).", "rev-vdW-DF2 single point of a molecule in our DFT code, with a search for lower electronic states (5 atoms): 15 s on 8 vCPUs (AMD EPYC).", "RPBE single point of a molecule in our DFT code, with a search for lower electronic states (5 atoms): 8 s on 8 vCPUs (AMD EPYC).", "rev-vdW-DF2 single point in our DFT code, with a search for lower electronic states (64 atoms): 1,139 s on 16 vCPUs (AMD EPYC).", "RPBE single point in our DFT code, with a search for lower electronic states (64 atoms): 1,025 s on 16 vCPUs (AMD EPYC).", "rev-vdW-DF2 single points on 3 structures in our DFT code, with a search for lower electronic states (69 atoms): 916 s on 32 vCPUs (AMD EPYC).", "RPBE single points on 3 structures in our DFT code, with a search for lower electronic states (69 atoms): 1,807 s on 32 vCPUs (AMD EPYC 9755).", "r²SCAN+rVV10 force constants by finite differences in our DFT code, 3 runs (69 atoms): 2,678 to 4,411 s each on 32 vCPUs (AMD EPYC, Intel Xeon).", "r²SCAN+rVV10 force constants by finite differences in our DFT code (5 atoms): 82 s on 8 vCPUs (AMD EPYC).", "r²SCAN+rVV10 force constants by finite differences in our DFT code (64 atoms): 549 s on 16 vCPUs (AMD EPYC)."]}